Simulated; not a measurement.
{"formula": "InF", "space_group": "Pbcm", "property": "Bader charges", "method": {"name": "r²SCAN+rVV10, with Bader's analysis of the density", "program": "our DFT code", "known_error": "In our tests on over 100 crystals, our DFT code's and VASP's mean charges of an element differed by 0.01 e in the median, and by about 0.3 e at most, in perchlorates, where our DFT code's match a calculation with all the electrons."}, "notes": ["A Bader charge is not an oxidation state: in a salt it's usually smaller, and in an alloy it also counts how the atoms share the space.", "Our own script averages the atoms' charges, and gives any maximum of the density on a bond between two like atoms of a non-metal or metalloid to those atoms."], "caution": "The crystal's structure or ground state is in some doubt; see the notes after the results.", "values": {"mean_charges_e": {"In": 0.83, "F": -0.83}, "mean_basin_volumes_Å3": {"In": 24.5, "F": 13.1}}, "structure": {"cell": {"a": 5.925, "b": 5.459, "c": 4.642}, "sites": [["In", "4d", 0.234, 0.0083, 0.25], ["F", "4d", 0.3887, 0.6107, 0.25]], "relaxed_in": "r²SCAN+rVV10", "starting_structure": "a calculated one, made by putting other elements into a structure from the Materials Project or the Crystallography Open Database and relaxing it with the learned potential PET-OMat"}, "ground_state": {"method": "r²SCAN+rVV10", "program": "our DFT code", "energy_above_hull_meV_per_atom": 36, "magnetic_order": "none"}, "notes_on_the_results": {"notes": ["The remaining notes are on the crystal's structure and ground state.", "At its size, the gap in r²SCAN+rVV10 is typically 20 to 40% too narrow, by our tests, and can be under half the real one."]}, "run_times": {"this_property": ["Our DFT code, r²SCAN+rVV10 single point with Bader charges (8 atoms, 240 k-points): 23 s on 4 vCPUs (Intel Xeon)."]}}